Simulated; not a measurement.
{"material": "Ir(001) on CaF₂(110) (fluorite structure)", "family": "metal films on oxides and halides", "design": {"metal": "Ir(001)", "substrate": "CaF2(110)"}, "interface": "Ir(001) on CaF₂(110) (fluorite structure)", "metal_structure": "fcc", "model": "A clean film on a clean face, at 0 K. It is strained to a common cell with at least six of its atoms to a layer, and never to a smaller one or a multiple of that, even where the two lattices match, so it usually meets the face at many different sites. The work of adhesion is the work to part them, or twice the metal's surface energy if that is less. The contact angle follows from it by the Young–Dupré equation.", "method": "r²SCAN+rVV10 with PAW at 450 eV, in the DFT code. The learned potential PET-MAD searched for the face's reconstruction and the film's placing, and DFT relaxed the lowest that it found, with the ceramic's lower half held and the film's outer layers rigid. There is no dipole correction. Each material's crystal and surface energy, and an insulator's band edges, were calculated once beforehand, and aren't among this design's timed runs.", "check_against_measurements": {"summary": "The work of adhesion was compared with published wetting, mostly read at second hand (Harding 1970, Ogino 1973, Li 1992, Gladkikh 2015, and others). Nearly all is of liquid drops, whose works were divided by 0.78, the median ratio of the liquids' measured tensions to the calculated surface energies. On 46 pairs, changes were 0.73 J/m² off, against 0.84 for predicting none, but changes of substrate alone were no better than predicting none, and Fe, Co and Ni on silica came out about 1 J/m² too low. So the least change is supported only for a change of metal. A single contact angle, fitted to all pairs, does better, at 0.60. Pairs that reacted in the laboratory were left out, though some are allowed here, such as Ti on MgO. The angle was not scored, and the height and the barrier are unchecked. Three pairs that were found later, on Y₂O₃ and BaTiO₃, were missed by 0.4 to 0.6 J/m², and leave those figures nearly as they are. Only 16 of the listed crystals were compared, so the rest are unchecked, as are films of Sb, Bi and compounds.", "properties": {"work of adhesion": {"bar": "missed, with an error in a change of 0.73 J/m² where at most 0.45 was allowed, and 73% of signs right where 80% were needed", "least_change_taken_as_resolved": "0.8 J/m²"}}, "failed": {"a work of adhesion's change between two substrates": "an error in a change of 0.68 J/m², against a bar of 0.45 and 0.60 for predicting no change"}}, "work_of_adhesion_J_per_m2": 0.7, "work_to_part_J_per_m2": 0.7, "work_to_part_before_sides_relax_J_per_m2": 0.89, "work_to_part_by_PET_MAD_J_per_m2": 0.28, "given_back_as_sides_relax_J_per_m2": {"film": 0.04, "ceramic": 0.14}, "contact_angle_degrees": 143, "metal_surface_energy_J_per_m2": 3.55, "ceramic_surface_energy_mean_of_both_faces_J_per_m2": 0.86, "first_layer_above_highest_ceramic_atom_angstrom": 2.3, "first_layer_to_nearest_ceramic_atom": {"Ir–F": {"least_angstrom": 2.23, "mean_angstrom": 2.88, "film_atoms": 14, "film_atoms_near_the_least": 4, "near_means_within_angstrom": 0.35}, "Ir–Ca": {"least_angstrom": 3.14, "mean_angstrom": 3.29, "film_atoms": 14, "film_atoms_near_the_least": 12, "near_means_within_angstrom": 0.35}}, "in_the_top_angstrom_of_a_cell_of_the_bare_face": "2 F and 1 Ca", "area_angstrom2": 103.7, "film_principal_strains": [0.009, -0.0012], "angle_as_laid_between_film_shortest_in_plane_bond_and_face_shortest_repeat_degrees": 0.0, "k_mesh": [5, 2, 1], "electron_barrier_with_HSE06_edges_eV": 4.63, "ceramic_HSE06_gap_on_its_mesh_eV": 9.53, "barrier_range_over_the_middle_atoms_eV": 0.5, "barrier_definition": "The bulk's HSE06 conduction edge, lined up on the electrostatic potential at the slab's middle atoms, less the slab's r²SCAN+rVV10 Fermi level. The range is the span of those atoms' line-ups. That span is between single sites of a thin, relaxed slab, and isn't the mean's error. In 173 test designs the innermost atoms alone moved the mean by at most about 0.25 eV.", "bulk_HSE06_and_r2SCAN_edges_seconds_on_16_CPUs": 4, "structure_relaxed_by_PET_MAD": {"cell_angstrom": [[0.0, 5.416, 0.0], [-19.149, 0.0, 0.0], [0.0, 0.0, 27.147]], "elements": ["F", "F", "F", "F", "F", "F", "F", "F", "F", "F", "Ca", "Ca", "Ca", "Ca", "Ca", "F", "F", "F", "F", "F", "F", "F", "F", "F", "F", "Ca", "Ca", "Ca", "Ca", "Ca", "F", "F", "F", "F", "F", "F", "F", "F", "F", "F", "Ca", "Ca", "Ca", "Ca", "Ca", "F", "F", "F", "F", "F", "F", "F", "F", "F", "F", "Ca", "Ca", "Ca", "Ca", "Ca", "F", "F", "F", "F", "F", "F", "F", "F", "F", "F", "Ca", "Ca", "Ca", "Ca", "Ca", "Ir", "Ir", "Ir", "Ir", "Ir", "Ir", "Ir", "Ir", "Ir", "Ir", "Ir", "Ir", "Ir", "Ir", "Ir", "Ir", "Ir", "Ir", "Ir", "Ir", "Ir", "Ir", "Ir", "Ir", "Ir", "Ir", "Ir", "Ir", "Ir", "Ir", "Ir", "Ir", "Ir", "Ir", "Ir", "Ir", "Ir", "Ir", "Ir", "Ir", "Ir", "Ir", "Ir", "Ir", "Ir", "Ir", "Ir", "Ir", "Ir", "Ir", "Ir", "Ir", "Ir", "Ir", "Ir", "Ir"], "positions_angstrom": [[-13.404, 4.127, 5.501], [-9.575, 4.127, 5.501], [-5.745, 4.127, 5.501], [-1.915, 4.127, 5.501], [-17.234, 4.127, 5.501], [-13.404, 1.294, 5.5], [-9.575, 1.294, 5.5], [-5.745, 1.294, 5.5], [-1.915, 1.294, 5.5], [-17.234, 1.294, 5.5], [-15.319, 0.002, 5.657], [-11.49, 0.002, 5.657], [-7.66, 0.002, 5.657], [-3.83, 0.002, 5.657], [-0.0, 0.002, 5.657], [-15.319, 1.362, 7.443], [-11.49, 1.362, 7.443], [-7.66, 1.362, 7.443], [-3.83, 1.362, 7.443], [-0.0, 1.362, 7.443], [-15.319, 4.058, 7.443], [-11.49, 4.058, 7.443], [-7.66, 4.058, 7.443], [-3.83, 4.058, 7.443], [-0.0, 4.058, 7.443], [-13.404, 2.71, 7.361], [-9.574, 2.71, 7.361], [-5.745, 2.71, 7.361], [-1.915, 2.71, 7.361], [-17.234, 2.71, 7.361], [-13.404, 4.062, 9.341], [-9.574, 4.062, 9.341], [-5.745, 4.062, 9.341], [-1.915, 4.062, 9.341], [-17.234, 4.062, 9.341], [-13.404, 1.354, 9.341], [-9.574, 1.354, 9.341], [-5.745, 1.354, 9.341], [-1.915, 1.354, 9.341], [-17.234, 1.354, 9.341], [-15.319, 0.0, 9.342], [-11.489, 0.0, 9.342], [-7.66, 0.0, 9.342], [-3.83, 0.0, 9.342], [0.0, 0.0, 9.342], [-15.262, 1.372, 11.293], [-11.544, 1.374, 11.292], [-7.67, 1.398, 11.228], [-3.823, 1.38, 11.227], [0.0, 1.396, 11.232], [-15.227, 4.085, 11.318], [-11.582, 4.085, 11.318], [-7.536, 4.098, 11.332], [-3.833, 4.089, 11.384], [-0.118, 4.098, 11.327], [-13.405, 2.706, 11.25], [-9.578, 2.742, 11.293], [-5.737, 2.685, 11.238], [-1.921, 2.692, 11.246], [-17.234, 2.741, 11.293], [-13.4, 4.15, 13.599], [-9.566, 4.176, 13.071], [-5.608, 4.163, 13.684], [-2.018, 4.168, 13.654], [-17.244, 4.173, 13.071], [-13.402, 1.362, 13.496], [-9.59, 1.384, 13.146], [-5.75, 1.35, 13.115], [-1.912, 1.37, 13.149], [-17.223, 1.379, 13.137], [-15.379, 0.043, 13.148], [-11.432, 0.043, 13.146], [-7.697, 0.09, 13.111], [-3.824, 0.134, 13.15], [0.036, 0.085, 13.112], [-32.511, 6.828, 15.856], [-29.746, 6.831, 15.983], [-27.048, 6.831, 16.028], [-24.321, 6.82, 15.95], [-21.56, 6.821, 15.942], [-18.832, 6.831, 16.026], [-35.284, 6.83, 15.989], [-32.512, 9.523, 15.855], [-29.742, 9.53, 15.991], [-27.083, 9.529, 16.028], [-24.351, 9.514, 15.858], [-21.527, 9.516, 15.855], [-18.801, 9.528, 16.024], [-35.289, 9.53, 15.996], [-33.857, 8.186, 17.774], [-31.179, 8.186, 17.77], [-28.421, 8.181, 17.86], [-25.658, 8.193, 17.823], [-22.943, 8.219, 17.742], [-20.229, 8.193, 17.819], [-17.467, 8.182, 17.861], [-33.86, 5.478, 17.769], [-31.176, 5.478, 17.767], [-28.422, 5.479, 17.846], [-25.66, 5.469, 17.811], [-22.942, 5.466, 17.751], [-20.227, 5.47, 17.809], [-17.466, 5.478, 17.846], [-32.518, 6.83, 19.73], [-29.782, 6.83, 19.73], [-27.047, 6.83, 19.73], [-24.311, 6.83, 19.73], [-21.576, 6.83, 19.73], [-18.84, 6.83, 19.73], [-35.254, 6.83, 19.73], [-32.518, 9.539, 19.73], [-29.782, 9.539, 19.73], [-27.047, 9.539, 19.73], [-24.311, 9.539, 19.73], [-21.576, 9.539, 19.73], [-18.84, 9.539, 19.73], [-35.254, 9.539, 19.73], [-33.886, 8.184, 21.647], [-31.15, 8.184, 21.647], [-28.415, 8.184, 21.647], [-25.679, 8.184, 21.647], [-22.944, 8.184, 21.647], [-20.208, 8.184, 21.647], [-17.472, 8.184, 21.647], [-33.886, 5.476, 21.647], [-31.15, 5.476, 21.647], [-28.415, 5.476, 21.647], [-25.679, 5.476, 21.647], [-22.944, 5.476, 21.647], [-20.208, 5.476, 21.647], [-17.472, 5.476, 21.647]]}, "structure_relaxed_by_DFT": {"cell_angstrom": [[0.0, 5.416, 0.0], [-19.149, 0.0, 0.0], [0.0, 0.0, 27.147]], "elements": ["F", "F", "F", "F", "F", "F", "F", "F", "F", "F", "Ca", "Ca", "Ca", "Ca", "Ca", "F", "F", "F", "F", "F", "F", "F", "F", "F", "F", "Ca", "Ca", "Ca", "Ca", "Ca", "F", "F", "F", "F", "F", "F", "F", "F", "F", "F", "Ca", "Ca", "Ca", "Ca", "Ca", "F", "F", "F", "F", "F", "F", "F", "F", "F", "F", "Ca", "Ca", "Ca", "Ca", "Ca", "F", "F", "F", "F", "F", "F", "F", "F", "F", "F", "Ca", "Ca", "Ca", "Ca", "Ca", "Ir", "Ir", "Ir", "Ir", "Ir", "Ir", "Ir", "Ir", "Ir", "Ir", "Ir", "Ir", "Ir", "Ir", "Ir", "Ir", "Ir", "Ir", "Ir", "Ir", "Ir", "Ir", "Ir", "Ir", "Ir", "Ir", "Ir", "Ir", "Ir", "Ir", "Ir", "Ir", "Ir", "Ir", "Ir", "Ir", "Ir", "Ir", "Ir", "Ir", "Ir", "Ir", "Ir", "Ir", "Ir", "Ir", "Ir", "Ir", "Ir", "Ir", "Ir", "Ir", "Ir", "Ir", "Ir", "Ir"], "positions_angstrom": [[-13.404, 4.127, 5.501], [-9.575, 4.127, 5.501], [-5.745, 4.127, 5.501], [-1.915, 4.127, 5.501], [-17.234, 4.127, 5.501], [-13.404, 1.294, 5.5], [-9.575, 1.294, 5.5], [-5.745, 1.294, 5.5], [-1.915, 1.294, 5.5], [-17.234, 1.294, 5.5], [-15.319, 0.002, 5.657], [-11.49, 0.002, 5.657], [-7.66, 0.002, 5.657], [-3.83, 0.002, 5.657], [-0.0, 0.002, 5.657], [-15.319, 1.362, 7.443], [-11.49, 1.362, 7.443], [-7.66, 1.362, 7.443], [-3.83, 1.362, 7.443], [-0.0, 1.362, 7.443], [-15.319, 4.058, 7.443], [-11.49, 4.058, 7.443], [-7.66, 4.058, 7.443], [-3.83, 4.058, 7.443], [-0.0, 4.058, 7.443], [-13.404, 2.71, 7.361], [-9.574, 2.71, 7.361], [-5.745, 2.71, 7.361], [-1.915, 2.71, 7.361], [-17.234, 2.71, 7.361], [-13.404, 4.062, 9.341], [-9.574, 4.062, 9.341], [-5.745, 4.062, 9.341], [-1.915, 4.062, 9.341], [-17.234, 4.062, 9.341], [-13.404, 1.354, 9.341], [-9.574, 1.354, 9.341], [-5.745, 1.354, 9.341], [-1.915, 1.354, 9.341], [-17.234, 1.354, 9.341], [-15.319, 0.0, 9.342], [-11.489, 0.0, 9.342], [-7.66, 0.0, 9.342], [-3.83, 0.0, 9.342], [0.0, 0.0, 9.342], [-15.291, 1.379, 11.232], [-11.515, 1.379, 11.232], [-7.673, 1.401, 11.208], [-3.826, 1.395, 11.204], [0.009, 1.4, 11.208], [-15.225, 4.083, 11.276], [-11.582, 4.084, 11.275], [-7.546, 4.097, 11.303], [-3.828, 4.096, 11.322], [-0.11, 4.097, 11.298], [-13.404, 2.699, 11.269], [-9.582, 2.736, 11.284], [-5.735, 2.699, 11.27], [-1.921, 2.702, 11.27], [-17.227, 2.736, 11.284], [-13.398, 4.118, 13.51], [-9.585, 4.183, 13.018], [-5.569, 4.074, 13.563], [-2.06, 4.088, 13.551], [-17.225, 4.182, 13.015], [-13.403, 1.326, 13.259], [-9.6, 1.373, 13.101], [-5.756, 1.279, 13.052], [-1.902, 1.295, 13.069], [-17.212, 1.37, 13.095], [-15.355, 0.046, 13.083], [-11.454, 0.046, 13.084], [-7.718, 0.075, 13.083], [-3.825, 0.107, 13.098], [0.056, 0.072, 13.081], [-32.524, 6.817, 15.815], [-29.786, 6.812, 15.884], [-27.05, 6.811, 15.929], [-24.319, 6.811, 15.857], [-21.583, 6.812, 15.854], [-18.853, 6.811, 15.927], [-35.264, 6.812, 15.889], [-32.527, 9.511, 15.761], [-29.782, 9.521, 15.893], [-27.069, 9.52, 15.935], [-24.359, 9.508, 15.762], [-21.544, 9.508, 15.762], [-18.834, 9.52, 15.933], [-35.269, 9.522, 15.897], [-33.876, 8.168, 17.679], [-31.175, 8.168, 17.676], [-28.432, 8.168, 17.726], [-25.668, 8.171, 17.707], [-22.951, 8.178, 17.651], [-20.234, 8.171, 17.706], [-17.472, 8.168, 17.726], [-33.876, 5.459, 17.674], [-31.174, 5.459, 17.672], [-28.434, 5.457, 17.715], [-25.662, 5.452, 17.693], [-22.951, 5.445, 17.648], [-20.24, 5.453, 17.693], [-17.47, 5.457, 17.715], [-32.526, 6.813, 19.619], [-29.79, 6.813, 19.619], [-27.054, 6.813, 19.619], [-24.319, 6.813, 19.619], [-21.583, 6.813, 19.619], [-18.848, 6.813, 19.619], [-35.261, 6.813, 19.619], [-32.526, 9.521, 19.619], [-29.79, 9.521, 19.619], [-27.054, 9.521, 19.619], [-24.319, 9.521, 19.619], [-21.583, 9.521, 19.619], [-18.848, 9.521, 19.619], [-35.261, 9.521, 19.619], [-33.893, 8.167, 21.537], [-31.158, 8.167, 21.537], [-28.422, 8.167, 21.537], [-25.686, 8.167, 21.537], [-22.951, 8.167, 21.537], [-20.215, 8.167, 21.537], [-17.48, 8.167, 21.537], [-33.893, 5.459, 21.537], [-31.158, 5.459, 21.537], [-28.422, 5.459, 21.537], [-25.686, 5.459, 21.537], [-22.951, 5.459, 21.537], [-20.215, 5.459, 21.537], [-17.48, 5.459, 21.537]]}, "notes_on_the_results": {"warnings": ["The ceramic's top, from which the height is taken, is at its highest F, and 0.38 Å above the bare face's. Of the atoms in its outer 1 Å, 3 of 10 F have risen by 0.33 to 0.38 Å and 4 of 10 F have sunk by 0.11 to 0.17 Å. The rest have kept their heights within 0.1 Å."]}, "run_times": ["search of a film's placings with PET-MAD (131 atoms): 150 s on 16 vCPUs (AMD EPYC).", "r²SCAN+rVV10 relaxation of a slab, 5 runs (56 to 131 atoms): 73 to 666 s each on 16 vCPUs (AMD EPYC, Intel Xeon).", "r²SCAN+rVV10 levels of a slab (131 atoms): 147 s on 16 vCPUs (AMD EPYC)."]}